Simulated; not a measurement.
{"reaction": "[Zr(OH)₂(H₂O)₆]²⁺ + C₃H₆O₃ ⇌ [Zr(C₃H₄O₃)(H₂O)₆]²⁺ + 2 H₂O", "what": "Exchange of hydroxide, oxide or water for C₃H₆O₃, to give Zr(IV) with 1 × L-lactate, at a net charge of +2", "ligand": {"name": "L-lactate", "as_a_neutral_molecule": "C₃H₆O₃", "SMILES_without_its_movable_protons,_and_with_its_donors_numbered": "[O-:1][C@@H](C)C([O-:2])=[O:3]"}, "about": "An equilibrium in water at 25 °C and infinite dilution, of the sort that decides what wet etches, cleans and polishes dissolve and keep in solution. A complex here has one central atom, and is given in its lowest form found, with whatever number of bound waters that has. Ions and ligands are crossed to fill series, so many of these species would really precipitate, polymerise or react further, or form too slowly to be seen, and none of that is considered.", "series": ["Exchange of hydroxide, oxide or water for C₃H₆O₃, to give M(IV) with 1 × L-lactate, at a net charge of +2", "Exchange of hydroxide, oxide or water for L, with a charge of 0, to give Zr(IV) with 1 × L, at a net charge of +2", "Exchange of hydroxide, oxide or water for C₃H₆O₃, to give Zr(IV) with n × L-lactate, at a net charge of +2", "Exchange of hydroxide, oxide or water for C₃H₆O₃, to give Zr(IV) with 1 × L-lactate, at a net charge of q"], "method": {"solvent": "There are two models of the water, both inside a continuum. The fuller one gives each solute 12 explicit outer waters, beyond any that are bound to its centre. The other has no outer waters. The continuum has no hydrogen bonds, and hydrates small or highly charged ions too weakly, so without outer waters a reaction that neutralises charge is often too favourable by many powers of ten.", "structures": "The learned potential OrbMol-v2, with a cheap continuum and corrections from DFT, searched the number of bound waters, the donors, the protons' places, the shape and the conformation. The lowest forms were then relaxed in B3LYP-D4 by PySCF, in C-PCM water with SMD's radii, with def2-SVP on H to F, def2-TZVP on heavier atoms (less the main groups' f functions), and diffuse functions on N, chalcogens and halogens. They were ranked by their free energy in ωB97M-V, the main method, less 8 kJ/mol for each bound water, which is our estimate of its gain from outer waters. The lowest was given outer waters, as were any close second and any likely form with one or two more bound waters, which may last only among outer ones. The lowest of those was then taken, by that method and the potential's vibrations, or by DFT's own where those were in doubt. It's used in every method. The model with no outer waters uses the form from which that cluster was begun, which needn't be its own lowest. Except under its clusters, a species is described below as it is with no outer waters.", "outer_waters": "The learned potential searched about 250 arrangements of the outer waters on that form, and B3LYP-D4 relaxed the whole of the likeliest cluster in which the solute keeps its protons and ligands. Its vibrations are from one-sided differences of DFT's forces, less the potential's estimate of their anharmonic error. A solute X has the chemical potential of X(H₂O)₁₂, less that of (H₂O)₁₂ at a twelfth of the liquid's concentration. One minimum so stands for the liquid's many arrangements. Bound waters may come off as it relaxes, which leaves more than 12 outer ones, and those further ones are subtracted at water's own chemical potential. The solute's conformation isn't searched again among the waters, so it may keep an inner hydrogen bond that they would really open. A free ligand, or an ion with only water's ligands, usually has the mean of two or three independent searches. Any CCSD(T) value with outer waters is ωB97M-V's, plus what CCSD(T) changes in the reaction without them, in which each proton is for this counted as H₃O⁺ less H₂O. There is none if a species has another form among the waters.", "free_energies": "All methods share the terms for nuclear motion: a rigid rotor with B3LYP-D4's unscaled harmonic vibrations, from differences of its forces, with Grimme's free-rotor entropy for modes under about 100 cm⁻¹. Small imaginary wavenumbers, which waters' nearly free turns often give, count as real. The terms include the spin's multiplicity and the symmetry number, which for a complex and its clusters is that of its donors on the nearest ideal polyhedron, halved if it's chiral and its ligand isn't. A linear complex has the whole molecule's, if that is larger. Other forms, conformers and orbital degeneracy aren't counted. Solutes are at 1 mol/L, and water is the pure liquid.", "stand_ins": "So it searched again, with a closed-shell element standing in for the centre, for the outer waters of [Zr(OH)₂(H₂O)₆]²⁺, and for the outer waters of [Zr(C₃H₄O₃)(H₂O)₆]²⁺. DFT relaxed both results with the real element, and the second was taken if it was clearly lower or a new form.", "energies": "Final energies are single points by PySCF, in the def2-TZVPD basis with density fitting, in SMD's continuum of water at 25 °C, with SMD18's radii for Br and I and at least 2 Å for each metal. Elements past Kr have def2's scalar-relativistic core potentials, and there is no other relativity, no spin–orbit coupling and no counterpoise correction. The second continuum is C-PCM, with 1.2 times the van der Waals radii (1.32 Å for H, and at least 2.4 Å for metals) and no surface tensions. The values in a vacuum are on the same structures. There most ions with two or more negative charges don't bind their last electrons, which only the basis holds in. ", "water": "With outer waters, a water molecule's chemical potential is the step from (H₂O)₁₂ to (H₂O)₁₃, by the means of about 16 searches of each. Without them, it's that of one molecule in the continuum, at 55.34 mol/L.", "properties": "Charges, spins and Wiberg's bond orders are of ωB97M-V's orbitals in SMD, in intrinsic atomic orbitals that are built on the free atoms' Hartree–Fock orbitals. The frontier levels are that calculation's too, where the lowest empty one is often a diffuse state, and the dipole is about the centre of mass.", "tests": "Of 464 species that were searched again with twice the starts, 13 came out over 14 kJ/mol lower with outer waters, which is 2.5 powers of ten in a constant, and 13 as much higher. The largest fall was 25 kJ/mol. Of 925 searches of outer waters on ions that had several, 1 ended over 25 kJ/mol above their middle one, or the lower of two. Such a stray is left out, but wouldn't be noticed in a complex with a ligand, which nearly always has only one. In 189 reactions with no outer waters, ωB97M-V/def2-QZVPPD was 2.9 kJ/mol from the main method on average (4.2% of their free energies' mean size). In 189 reactions with no outer waters, ωB97M-V by Psi4 was 0.9 kJ/mol from the main method on average (1.3% of their free energies' mean size).", "runs": "The runs below include those on rival forms, whose warnings needn't apply to the forms that are used."}, "results": [{"model": "with 12 outer waters", "equation": "[Zr(OH)₂(H₂O)₆]²⁺ + C₃H₆O₃ ⇌ [Zr(C₃H₄O₃)(H₂O)₆]²⁺ + 2 H₂O", "known_error": "We found too few measured constants of this sort to check it. As a rough guide, this is the check of our binding constants. Against 553 binding constants that were measured, or follow from measured constants, ωB97M-V's values with 12 outer waters were 2.5 powers of ten off on average (50% of their mean size), with a mean error of +1.8.", "scatter": "Independent searches of one solute's outer waters scatter by about 6 kJ/mol, which here is a standard deviation of about 1.4 in the value.", "log₁₀ K of exchange": {"ωB97M-V": 6.1, "PBE0-D3(BJ)": 8.9, "r²SCAN-D4": 6.8}, "agreement": "The 3 methods agree in sign, and span 2.8, or 46% of ωB97M-V's value. They share the structures and the model of the water, whose errors aren't in that spread."}, {"model": "with no outer waters", "equation": "[Zr(OH)₂(H₂O)₆]²⁺ + C₃H₆O₃ ⇌ [Zr(C₃H₄O₃)(H₂O)₆]²⁺ + 2 H₂O", "known_error": "We found too few measured constants of this sort to check it. As a rough guide, this is the check of our binding constants. Against 553 binding constants that were measured, or follow from measured constants, ωB97M-V's values with no outer waters were 9.3 powers of ten off on average (185% of their mean size), with a mean error of +9.3.", "log₁₀ K of exchange": {"ωB97M-V": 6.0, "PBE0-D3(BJ)": 6.5, "r²SCAN-D4": 5.7, "LC-ωPBE-D3(BJ)": 7.0}, "agreement": "The 4 methods agree in sign, and span 1.3, or 22% of ωB97M-V's value. They share the structures and the model of the water, whose errors aren't in that spread.", "in_another_continuum": {"ωB97M-V in C-PCM": 3.8}}], "free_energy's_parts_kJ_per_mol": {"ωB97M-V energy in a vacuum": 36.6, "ωB97M-V SMD solvation": -64.2, "B3LYP-D4 nuclear motion, with spin and symmetry": -6.8, "total with no outer waters": -34.4, "ωB97M-V change to the model with outer waters": -0.7, "total with 12 outer waters": -35.1}, "species": [{"species": "[Zr(OH)₂(H₂O)₆]²⁺", "spin": "singlet", "coordination_number": 8, "shape": "dodecahedral", "bonds_to_the_centre": [{"donor": "OH", "B3LYP-D4_lengths_Å": [1.996, 2.001], "ωB97M-V_bond_orders": [0.89, 0.87]}, {"donor": "H₂O", "B3LYP-D4_lengths_Å": [2.3, 2.323, 2.332, 2.338, 2.381, 2.392], "ωB97M-V_bond_orders": [0.33, 0.32, 0.32, 0.32, 0.28, 0.27]}], "ωB97M-V_charges_e": {"Zr": 1.77, "H₂O, on average": 0.18, "OH, on average": -0.44}, "most_positive_proton": {"on": "O", "ωB97M-V_charge_e": 0.444, "B3LYP-D4_bond_length_Å": 0.972}, "ωB97M-V_levels_eV": {"highest filled": -11.054, "lowest empty": 0.344}, "ωB97M-V_dipole_D": 14.17, "ωB97M-V_SMD_solvation_energy_kJ_per_mol": -979.8, "B3LYP-D4_zero_point_energy_kJ_per_mol": 458.8, "symmetry_number": 1.0, "searched": {"relaxations by the learned potential": 264, "constitutions ranked by DFT": 17, "forms that DFT began to relax": 6}, "other_forms": [{"form": "[Zr(OH)₂(H₂O)₅]²⁺", "spin": "singlet", "shape": "pentagonal bipyramidal", "donors": {"H₂O": 5, "OH": 2}, "free_energy_above_it_with_no_outer_waters_kJ_per_mol": {"ωB97M-V": -6.2, "PBE0-D3(BJ)": -12.3, "r²SCAN-D4": -5.9, "LC-ωPBE-D3(BJ)": -12.0}}, {"form": "[Zr(OH)₂(H₂O)₄]²⁺", "spin": "singlet", "shape": "octahedral", "donors": {"H₂O": 4, "OH": 2}, "free_energy_above_it_with_no_outer_waters_kJ_per_mol": {"ωB97M-V": -8.0, "PBE0-D3(BJ)": -19.2, "r²SCAN-D4": -4.3, "LC-ωPBE-D3(BJ)": -20.5}}], "forms_compared_with_outer_waters": {"about": "Each is from its own search, and as DFT left it. Their free energies are by ωB97M-V and the learned potential's vibrations, and are unsure by about 10 kJ/mol. ", "forms": [{"form": "[Zr(OH)₂(H₂O)₆]²⁺", "spin": "singlet", "shape": "dodecahedral", "donors": {"H₂O": 6, "OH": 2}, "free_energy_kJ_per_mol": 0}, {"form": "[Zr(OH)₂(H₂O)₅]²⁺", "spin": "singlet", "shape": "capped trigonal prismatic", "donors": {"H₂O": 5, "OH": 2}, "free_energy_kJ_per_mol": 5}]}, "its_clusters_with_outer_waters": [{"hydrogen_bonds_given_to_the_outer_waters": 10, "hydrogen_bonds_taken_from_them": 3, "ωB97M-V_charge_on_them_e": 0.53, "B3LYP-D4_bonds_to_the_centre_Å": {"OH": [2.053, 2.084], "H₂O": [2.242, 2.257, 2.299, 2.326, 2.329, 2.366]}, "ωB97M-V_chemical_potential_less_that_with_no_outer_waters_kJ_per_mol": -45.2}, {"hydrogen_bonds_given_to_the_outer_waters": 12, "hydrogen_bonds_taken_from_them": 3, "ωB97M-V_charge_on_them_e": 0.61, "B3LYP-D4_bonds_to_the_centre_Å": {"OH": [2.061, 2.082], "H₂O": [2.25, 2.255, 2.301, 2.322, 2.337, 2.343]}, "ωB97M-V_chemical_potential_less_that_with_no_outer_waters_kJ_per_mol": -49.7}]}, {"species": "C₃H₆O₃", "spin": "singlet", "the_ligands'_movable_protons_are_on": {"alcohol O": 1, "carboxyl O": 1}, "most_positive_proton": {"on": "O", "ωB97M-V_charge_e": 0.423, "B3LYP-D4_bond_length_Å": 0.983}, "ωB97M-V_most_negative_donor's_charge_e": -0.63, "ωB97M-V_levels_eV": {"highest filled": -10.341, "lowest empty": 0.957}, "ωB97M-V_dipole_D": 5.71, "ωB97M-V_SMD_solvation_energy_kJ_per_mol": -52.0, "B3LYP-D4_zero_point_energy_kJ_per_mol": 247.4, "symmetry_number": 1, "searched": {"relaxations by the learned potential": 132, "constitutions ranked by DFT": 1, "forms that DFT began to relax": 4}, "its_clusters_with_outer_waters": [{"hydrogen_bonds_given_to_the_outer_waters": 2, "hydrogen_bonds_taken_from_them": 3, "ωB97M-V_charge_on_them_e": 0.04, "ωB97M-V_chemical_potential_less_that_with_no_outer_waters_kJ_per_mol": 10.1}, {"hydrogen_bonds_given_to_the_outer_waters": 2, "hydrogen_bonds_taken_from_them": 3, "ωB97M-V_charge_on_them_e": 0.05, "ωB97M-V_chemical_potential_less_that_with_no_outer_waters_kJ_per_mol": 19.7}, {"hydrogen_bonds_given_to_the_outer_waters": 2, "hydrogen_bonds_taken_from_them": 3, "ωB97M-V_charge_on_them_e": 0.04, "ωB97M-V_chemical_potential_less_that_with_no_outer_waters_kJ_per_mol": 4.3}]}, {"species": "[Zr(C₃H₄O₃)(H₂O)₆]²⁺", "spin": "singlet", "coordination_number": 8, "shape": "square antiprismatic", "bonds_to_the_centre": [{"donor": "alcohol O of C₃H₄O₃", "B3LYP-D4_lengths_Å": [1.977], "ωB97M-V_bond_orders": [0.93]}, {"donor": "carboxyl O of C₃H₄O₃", "B3LYP-D4_lengths_Å": [2.146], "ωB97M-V_bond_orders": [0.54]}, {"donor": "H₂O", "B3LYP-D4_lengths_Å": [2.256, 2.283, 2.291, 2.301, 2.309, 2.36], "ωB97M-V_bond_orders": [0.38, 0.36, 0.35, 0.33, 0.34, 0.29]}], "ωB97M-V_charges_e": {"Zr": 1.79, "C₃H₄O₃": -1.02, "H₂O, on average": 0.21}, "most_positive_proton": {"on": "O", "ωB97M-V_charge_e": 0.448, "B3LYP-D4_bond_length_Å": 0.972}, "ωB97M-V_levels_eV": {"highest filled": -10.052, "lowest empty": 0.348}, "ωB97M-V_dipole_D": 25.22, "ωB97M-V_SMD_solvation_energy_kJ_per_mol": -1034.4, "B3LYP-D4_zero_point_energy_kJ_per_mol": 583.7, "symmetry_number": 1, "searched": {"relaxations by the learned potential": 176, "constitutions ranked by DFT": 32, "forms that DFT began to relax": 9}, "other_forms": [{"form": "[Zr(C₃H₅O₃)(OH)(H₂O)₄]²⁺", "spin": "singlet", "shape": "pentagonal bipyramidal", "donors": {"alcohol OH of C₃H₅O₃": 1, "carboxyl O of C₃H₅O₃": 1, "H₂O": 4, "OH": 1}, "the_ligands'_movable_protons_are_on": {"alcohol O, bound to the centre": 1}, "free_energy_above_it_with_no_outer_waters_kJ_per_mol": {"ωB97M-V": -1.4, "PBE0-D3(BJ)": -5.5, "r²SCAN-D4": 3.3, "LC-ωPBE-D3(BJ)": -8.3}}, {"form": "[Zr(C₃H₅O₃)(OH)(H₂O)₅]²⁺", "spin": "singlet", "shape": "dodecahedral", "donors": {"alcohol OH of C₃H₅O₃": 1, "carboxyl O of C₃H₅O₃": 1, "OH": 1, "H₂O": 5}, "the_ligands'_movable_protons_are_on": {"alcohol O, bound to the centre": 1}, "free_energy_above_it_with_no_outer_waters_kJ_per_mol": {"ωB97M-V": 7.4, "PBE0-D3(BJ)": 9.6, "r²SCAN-D4": 10.0, "LC-ωPBE-D3(BJ)": 7.3}}], "B3LYP-D4_harmonic_wavenumbers_cm⁻¹": "44 57 80 98 106 109 128 147 163 165 170 185 192 210 219 227 230 232 239 248 258 264 270 289 295 301 320 343 352 365 372 381 389 402 432 442 445 557 559 595 602 622 625 654 667 686 773 873 940 1060 1114 1131 1291 1325 1343 1374 1436 1444 1547 1562 1569 1582 1594 1602 1682 3028 3039 3131 3136 3730 3730 3733 3736 3737 3739 3807 3809 3812 3814 3815 3819", "B3LYP-D4_atoms_Å": "Zr 0.000 0.000 0.000; O 1.611 1.147 0.006; C 2.057 1.900 1.112; C 2.039 3.399 0.818; C 1.167 1.543 2.309; O 0.196 0.727 2.010; O 1.360 1.993 3.437; H 3.086 1.590 1.370; H 2.691 3.615 -0.041; H 1.018 3.735 0.586; H 2.411 3.961 1.688; O -1.265 1.910 0.035; O -0.539 0.695 -2.106; O -1.862 -0.636 1.191; O 0.812 -1.765 1.147; O -1.059 -1.776 -1.137; O 1.521 -1.115 -1.333; H -2.119 1.907 -0.430; H -1.438 2.273 0.920; H -0.424 1.635 -2.327; H -0.204 0.189 -2.865; H -2.684 -0.828 0.709; H -2.104 -0.071 1.944; H 1.002 -2.598 0.683; H 0.396 -1.995 1.995; H -1.844 -1.569 -1.672; H -1.289 -2.562 -0.614; H 1.187 -1.641 -2.079; H 2.252 -0.570 -1.667", "forms_compared_with_outer_waters": {"about": "Each is from its own search, and as DFT left it. Their free energies are by ωB97M-V and the learned potential's vibrations, and are unsure by about 10 kJ/mol. ", "forms": [{"form": "[Zr(C₃H₄O₃)(H₂O)₆]²⁺", "spin": "singlet", "shape": "square antiprismatic", "donors": {"alcohol O of C₃H₄O₃": 1, "carboxyl O of C₃H₄O₃": 1, "H₂O": 6}, "free_energy_kJ_per_mol": 0}, {"form": "[Zr(C₃H₅O₃)(OH)(H₂O)₅]²⁺", "spin": "singlet", "shape": "dodecahedral", "donors": {"alcohol OH of C₃H₅O₃": 1, "carboxyl O of C₃H₅O₃": 1, "OH": 1, "H₂O": 5}, "the_ligands'_movable_protons_are_on": {"alcohol O, bound to the centre": 1}, "free_energy_kJ_per_mol": 3}]}, "its_clusters_with_outer_waters": [{"hydrogen_bonds_given_to_the_outer_waters": 11, "hydrogen_bonds_taken_from_them": 3, "ωB97M-V_charge_on_them_e": 0.65, "B3LYP-D4_bonds_to_the_centre_Å": {"alcohol O of C₃H₄O₃": [2.031], "carboxyl O of C₃H₄O₃": [2.176], "H₂O": [2.216, 2.268, 2.281, 2.286, 2.293, 2.337]}, "ωB97M-V_chemical_potential_less_that_with_no_outer_waters_kJ_per_mol": -54.8}], "the_first_cluster's_B3LYP-D4_atoms_Å": "Zr 0.000 0.000 0.000; O 1.661 1.169 0.019; C 2.172 1.803 1.168; C 2.156 3.325 1.030; C 1.353 1.328 2.370; O 0.408 0.503 2.078; O 1.592 1.721 3.523; H 3.213 1.469 1.340; H 2.753 3.621 0.155; H 1.126 3.691 0.897; H 2.589 3.797 1.923; O -1.239 1.891 0.383; O -0.438 1.077 -1.947; O -1.857 -0.655 1.259; O 0.735 -1.893 0.888; O -1.339 -1.368 -1.250; O 1.418 -1.009 -1.475; H -2.001 1.973 -0.244; H -1.627 1.926 1.292; H -1.389 1.267 -2.108; H -0.012 0.822 -2.816; H -2.700 -0.671 0.724; H -2.047 0.007 1.974; H 0.922 -2.677 0.293; H 0.254 -2.251 1.672; H -1.285 -1.261 -2.210; H -1.628 -2.311 -1.089; H 1.065 -1.559 -2.216; H 2.079 -0.400 -1.877; O 0.844 0.490 -4.208; H 1.707 0.705 -3.801; H 0.808 -0.488 -4.217; O -0.711 1.726 5.000; H -0.755 0.950 5.579; H 0.166 1.660 4.545; O -1.004 -5.055 1.015; H -1.066 -4.385 1.738; H -1.267 -5.906 1.396; O -4.172 -0.472 -0.113; H -4.468 -1.343 -0.495; H -4.889 -0.186 0.474; O -1.054 -2.886 2.672; H -1.091 -2.798 3.636; H -1.581 -2.142 2.301; O -3.092 1.579 -1.559; H -3.596 0.836 -1.143; H -3.745 2.205 -1.906; O 2.928 1.109 -2.346; H 2.583 1.343 -1.445; H 3.893 1.079 -2.268; O -4.832 -2.909 -1.042; H -5.156 -2.937 -1.956; H -3.942 -3.336 -1.069; O -2.334 1.486 2.850; H -3.237 1.752 3.078; H -1.788 1.584 3.677; O 1.124 -4.113 -0.513; H 0.421 -4.621 -0.050; H 0.801 -4.003 -1.422; O 0.612 -2.321 -3.719; H 1.233 -2.964 -4.096; H -0.262 -2.737 -3.793; O -2.251 -3.851 -1.050; H -2.008 -4.338 -1.853; H -1.871 -4.372 -0.296"}], "run_times": ["a search by a learned potential (OrbMol-v2, with a cheap continuum), with single points by B3LYP-D4 in C-PCM water in PySCF, 3 runs (3 to 26 atoms): 18 to 331 s each on 8 vCPUs (AMD EPYC).", "relaxation of the likeliest forms by B3LYP-D4 in C-PCM water, in PySCF, 2 runs (20 to 26 atoms): 245 to 623 s each on 8 vCPUs (AMD EPYC, Intel Xeon).", "a search by a learned potential (OrbMol-v2, with a cheap continuum), with single points and forces by B3LYP-D4 in C-PCM water in PySCF, 2 runs (26 to 32 atoms): 395 to 1,225 s each on 8 vCPUs (AMD EPYC, Intel Xeon).", "relaxation of the likeliest forms by B3LYP-D4 in C-PCM water, in PySCF, 2 runs (3 to 12 atoms): 17 to 184 s each on 4 vCPUs (AMD EPYC).", "vibrations by B3LYP-D4 in C-PCM water, in PySCF, 2 runs (3 to 12 atoms): 5 to 168 s each on 4 vCPUs (AMD EPYC).", "def2-TZVPD single points in PySCF, in four functionals in SMD water, and in ωB97M-V also in C-PCM and a vacuum, 11 runs (3 to 26 atoms): 11 to 1,265 s each on 4 vCPUs (AMD EPYC, Intel Xeon).", "vibrations by B3LYP-D4 in C-PCM water, in PySCF, 7 runs (17 to 29 atoms): 236 to 1,243 s each on 16 vCPUs (AMD EPYC, Intel Xeon).", "a search of outer waters by a learned potential (OrbMol-v2, with a cheap continuum), 9 runs (48 to 65 atoms): 484 to 1,438 s each on 32 vCPUs (AMD EPYC, Intel Xeon).", "relaxation with outer waters by B3LYP-D4 in C-PCM water, in PySCF, 11 runs (48 to 59 atoms): 517 to 1,920 s each on 16 vCPUs (AMD EPYC, Intel Xeon).", "a search of outer waters by a learned potential (OrbMol-v2, with a cheap continuum), with a closed-shell stand-in for the centre, 6 runs (56 to 65 atoms): 1,024 to 2,213 s each on 32 vCPUs (AMD EPYC, Intel Xeon).", "def2-TZVPD single points in PySCF, in three functionals in SMD water, 4 runs (59 to 65 atoms): 894 to 1,193 s each on 32 vCPUs (AMD EPYC).", "def2-TZVPD single points in PySCF, in three functionals in SMD water, 5 runs (48 to 56 atoms): 724 to 1,164 s each on 16 vCPUs (AMD EPYC).", "vibrations with outer waters by B3LYP-D4 in C-PCM water, in PySCF, 13 runs (48 to 65 atoms): 1,880 to 7,042 s each on 32 vCPUs (AMD EPYC, Intel Xeon).", "relaxation of the likeliest forms by B3LYP-D4 in C-PCM water, in PySCF (32 atoms): 1,122 s on 16 vCPUs (AMD EPYC).", "def2-TZVPD single points in PySCF, in four functionals in SMD water, and in ωB97M-V also in C-PCM and a vacuum, 3 runs (29 to 32 atoms): 908 to 1,366 s each on 8 vCPUs (AMD EPYC, Intel Xeon).", "relaxation with outer waters by B3LYP-D4 in C-PCM water, in PySCF, 4 runs (65 atoms): 899 to 1,165 s each on 32 vCPUs (AMD EPYC, Intel Xeon)."]}